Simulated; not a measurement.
{"formula": "Sc6P3Se2S", "space_group": "C2/m", "property": "vacancy", "of": {"defect": "Sc vacancy", "site": ["Sc", "4i", 0.161, 0, 0.0975], "charge": 0}, "method": {"name": "r²SCAN supercell, relaxed in a fixed cell", "program": "dft", "known_error": "In 25 pure metals the vacancy's energy was 0.3 eV from the measured one on average and up to 1.1 eV off; no alloy or metallic compound was checked, and of magnetic compounds only two oxides, whose O vacancies were 0.3 and 0.9 eV too high."}, "notes": ["It is in a supercell of 48 atoms that repeats every 10.0 Å.", "In the compound the chemical potential of Sc is at most its element's, and wherever it is lower, the vacancy costs less by as much.", "An element's sites are numbered in the order in which the structure lists them."], "values": {"formation_energy_with_its_atom_put_in_its_element_eV": 2.67, "the_same_with_no_atom_moved_eV": 2.83, "element_as": "hcp Sc (space group P6_3/mmc, ferromagnetic in r²SCAN, unlike the real metal; the moments lower that metal by about 40 meV per Sc atom)", "change_of_net_moment_muB": 0.0}, "structure": {"cell": {"a": 16.552, "b": 3.766, "c": 7.612, "beta": 104.05}, "sites": [["Sc", "4i", 0.161, 0, 0.0975], ["Sc", "4i", 0.1684, 0, 0.569], ["Sc", "4i", 0.4945, 0, 0.7545], ["P", "2a", 0, 0, 0], ["P", "4i", 0.3326, 0, 0.6653], ["Se", "4i", 0.3337, 0, 0.1664], ["S", "2c", 0, 0, 0.5]], "relaxed_in": "r²SCAN", "starting_structure": "a calculated one from the Alexandria database"}, "ground_state": {"method": "r²SCAN", "program": "dft", "energy_above_hull_meV_per_atom": 13, "magnetic_order": "none"}, "notes_on_the_results": {"notes": ["Of the sites that DFT relaxed, the cheapest is Sc1.", "Relaxing moves the nearest atoms: 3 P by 0.01 Å outwards; 3 Se by under 0.01 Å.", "A learned potential (PET-OMat) gave DFT its first guesses, and found no other low minimum by pushing the atoms around this vacancy. Also relaxed: Sc2, 0.03 eV higher (its largest move is S's 0.09 Å); Sc3, 0.09 eV higher (its largest move is S's 0.08 Å)."]}, "run_times": {"this_property": ["The learned potential PET-OMat, relaxations of a supercell with a vacancy (47 atoms, 3 defect positions): 28 s on 16 vCPUs (AMD EPYC).", "r²SCAN relaxation in a fixed cell, 4 runs (3×3×3 k-mesh): from 35 s to 2.5 min (both of those: 47 atoms, 4 steps) on 16 vCPUs, summing to 6.0 min.", "r²SCAN single point, 13 runs: from 54 s (12 atoms, 720 k-points) to 5.8 min (47 atoms, 180 k-points) on 16 vCPUs (Intel Xeon), summing to 28 min.", "r²SCAN single point (12 atoms, 108 k-points): 40 s on 4 vCPUs (Intel Xeon).", "Together these used 9.3 vCPU-hours.", "Its runs, timed or not, include those on the perfect crystal, but not any shared ones behind its element's energy."]}}